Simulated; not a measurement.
{"formula": "PtSO4", "space_group": "C2/c", "property": "effective masses", "method": {"name": "r²SCAN without spin–orbit coupling or phonons, as the bare bands' conductivity masses, averaged over each edge's carriers at 300 K", "program": "The DFT code and BoltzTraP2 26.3.1"}, "notes": ["A carrier's mass is the harmonic mean over directions.", "The distance to the next band is the least at one k-point, among the states within 0.1 eV of the edge.", "Spin–orbit coupling on its heavy atoms can change the masses markedly.", "Coordinates of k are in the reciprocal axes of the conventional cell.", "The remaining notes are on the crystal's structure and ground state.", "In our tests on compounds of Rh, Ir, Pd, Pt or Au with oxygen or a halogen, the gap in r²SCAN was typically 30 to 50% narrower than HSE06's, which may itself be too wide.", "With spin–orbit coupling a gap in r²SCAN is usually too narrow, so it needn't be nearer the real one than the gap without."], "caution": "Some of these results are doubtful; see the notes after them.", "structure": {"cell": {"a": 6.806, "b": 7.09, "c": 7.468, "beta": 107.97}, "sites": [["Pt", "4c", 0.25, 0.25, 0], ["S", "4e", 0, 0.073, 0.25], ["O", "8f", 0.0041, 0.1915, 0.0873], ["O", "8f", 0.1921, 0.0419, 0.8054]], "relaxed_in": "r²SCAN", "starting_structure": "a calculated one, made by putting other elements into a structure from the Materials Project or the Crystallography Open Database and relaxing it with the learned potential PET-OMat"}, "values": {"electron_mass_mₑ": 3.3, "electron_masses_by_direction_mₑ": {"along b": 2.3, "at 19° from a": 3.2, "at 19° from the normal to the ab plane": 7.0}, "electron_density_of_states_mass_mₑ": 3.9, "effective_density_of_conduction_states_at_300_K_per_cm3": 1.9e+20, "conduction_bottom_at": "zone-boundary point k = (0, 1, 0)", "distance_to_the_next_conduction_band_eV": 0.11, "hole_mass_mₑ": 3.6, "hole_masses_by_direction_mₑ": {"at 10° from the normal to the ab plane": 2.2, "along b": 4.8, "at 10° from a": 6.1}, "hole_density_of_states_mass_mₑ": 4.1, "effective_density_of_valence_states_at_300_K_per_cm3": 2.1e+20, "valence_top_at": "zone-boundary point k = (0, 1, 0)", "distance_to_the_next_valence_band_eV": 0.19}, "ground_state": {"method": "r²SCAN", "program": "dft", "energy_above_hull_meV_per_atom": 25, "magnetic_order": "none"}, "notes_on_the_results": {"notes": ["The remaining notes are on the crystal's structure and ground state.", "The crystal lies 25 meV per atom above another structure of this formula, one from OQMD in space group P4_2/m."], "on_the_method": {"known_error": "We have no test on bands as narrow as its electrons' and holes', whose masses depend strongly on the functional, and whose real carriers often hop as small polarons."}}, "run_times": {"this_property": ["r²SCAN single point with band energies, 2 runs (12 atoms, 60 k-points): 10 s (bands at 42 k-points) and 14 s (bands at 88 k-points) on 4 vCPUs (AMD EPYC).", "r²SCAN single point with band energies, 4 runs (12 atoms, 60 k-points): from 9 s (bands at 129 k-points) to 24 s (bands at 292 k-points) on 16 vCPUs, summing to 59 s.", "BoltzTraP2, band interpolation and Boltzmann transport (12 atoms, 6 bands, 519 irreducible k-points): 47 s on 4 vCPUs (AMD EPYC).", "Together these used 20 vCPU-minutes."]}}